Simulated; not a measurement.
{"formula": "Ba2Ir3PtSn4", "space_group": "P-4m2", "property": "Bader charges", "method": {"name": "r²SCAN, with Bader's analysis of the density", "program": "our DFT code", "known_error": "In our tests on over 100 crystals, our DFT code's and VASP's mean charges of an element differed by 0.01 e in the median, and by about 0.3 e at most, in perchlorates, where our DFT code's match a calculation with all the electrons."}, "notes": ["Sites are numbered by element in the order of the structure's list, and are given only where an element's atoms differ by 0.05 e or more.", "A Bader charge is not an oxidation state: in a salt it's usually smaller, and in an alloy it also counts how the atoms share the space.", "Our own script averages the atoms' charges, and gives any maximum of the density on a bond between two like atoms of a non-metal or metalloid to those atoms.", "Electrons between the atoms, as in an electride, count as an atom's unless the density has a maximum there.", "The values leave out spin–orbit coupling."], "values": {"mean_charges_e": {"Ba": 1.3, "Ir": -1.24, "Pt": -0.98, "Sn": 0.53}, "charges_of_unlike_sites_e": {"Ir1": -1.0, "Ir2": -1.37}, "mean_basin_volumes_Å3": {"Ba": 24.7, "Ir": 26.8, "Pt": 24.8, "Sn": 20.4}}, "structure": {"cell": {"a": 4.697, "c": 10.707}, "sites": [["Ba", "2g", 0, 0.5, 0.2451], ["Ir", "1a", 0, 0, 0], ["Ir", "2g", 0, 0.5, 0.6257], ["Pt", "1b", 0.5, 0.5, 0], ["Sn", "1c", 0.5, 0.5, 0.5], ["Sn", "1d", 0, 0, 0.5], ["Sn", "2g", 0, 0.5, 0.8769]], "relaxed_in": "r²SCAN", "starting_structure": "a calculated one from the Alexandria database"}, "ground_state": {"method": "r²SCAN", "program": "our DFT code", "energy_above_hull_meV_per_atom": 51, "magnetic_order": "none"}, "run_times": {"this_property": ["Our DFT code, r²SCAN single point with Bader charges (10 atoms, 384 k-points): 40 s on 4 vCPUs (AMD EPYC)."]}}